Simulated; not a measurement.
{"formula": "La2CoAl4Ge2", "space_group": "I4/mmm", "property": "plasma frequency and Fermi velocity", "method": {"name": "r²SCAN", "program": "The DFT code and BoltzTraP2 26.3.1", "known_error": "In our tests on 28 metals, its plasma frequencies missed the measured ones by 13% in the median and were mostly too high, most of all in the magnets Fe and FeSn, at 1.7 and 2.6 times the measured."}, "notes": ["BoltzTraP2 interpolated the bands from 741 irreducible k-points. The sums over the Fermi surface are at 300 K, without spin–orbit coupling. The plasma frequency is Drude's, unscreened. All electrons are taken to have one mean free path λ, which isn't calculated. Correlations that make electrons heavier are left out.", "These are the figures of the magnetic order that is given, and can change much with that order.", "The remaining notes are on the crystal's structure and ground state.", "r²SCAN puts the magnetic metals Cr, Fe and Co too low in energy beside many of their compounds, so one that has been made can seem unstable, most of all where that element is among its competing phases."], "caution": "The crystal's structure or ground state is in some doubt; see the notes after the results.", "structure": {"cell": {"a": 4.222, "c": 20.309}, "sites": [["La", "4e", 0, 0, 0.1833], ["Co", "2a", 0, 0, 0], ["Al", "8g", 0, 0.5, 0.0623], ["Ge", "4e", 0, 0, 0.3484]], "relaxed_in": "r²SCAN", "starting_structure": "a guess, made by putting other elements into another crystal's structure, and relaxing or resizing it with learned potentials"}, "values": {"plasma_frequency_eV": 2.87, "rms_fermi_velocity_1e5_m_per_s": 4.72, "resistivity_times_mean_free_path_1e-16_ohm_m2": 32.9, "lowest_plasma_frequency_eV": 1.24, "highest_plasma_frequency_eV": 3.4, "resistivity_times_mean_free_path_along_best_axis_1e-16_ohm_m2": 23.7, "resistivity_times_mean_free_path_along_worst_axis_1e-16_ohm_m2": 146, "spin_polarisation_of_current_percent": 54}, "ground_state": {"method": "r²SCAN", "program": "dft", "energy_above_hull_meV_per_atom": 33, "magnetic_order": "ferromagnetic", "kind_of_order_is_decided_in_this_method": false}, "notes_on_the_results": {"notes": ["The plasma frequency is 3.40 eV in the ab plane and 1.24 along c, with a root mean square of 2.87.", "The resistivity times λ is 23.7 × 10⁻¹⁶ Ω m² in the ab plane and 146 along c, with a harmonic mean of 32.9.", "The mean plasma frequency is 2.51 eV for the majority spin and 1.37 eV for the minority spin, which add in squares. In these sums the two spins have 0.15 and 0.13 states per eV and atom, with root-mean-square velocities of 5.66 and 3.33 × 10⁵ m/s. With one relaxation time, the current's spin polarisation is 54%, in favour of the majority spin.", "The remaining notes are on the crystal's structure and ground state.", "The magnetic order is undecided, since a rougher run with opposed spins, which are slight within the atomic spheres, ended near or below parallel spins and wasn't followed up. DFT often gives a metal weak moments that the real one lacks, so this one's may not be real."]}, "run_times": {"this_property": ["r²SCAN single point with band energies, 7 runs (9 atoms, 576 k-points, spin-polarised): from 13 s (bands at 60 k-points) to 34 s (bands at 320 k-points) on 16 vCPUs (AMD EPYC), summing to 2.9 min.", "BoltzTraP2, band interpolation and Boltzmann transport, 4 runs (9 atoms): from 5 s (7 bands, 60 irreducible k-points) to 10 s (9 bands, 741 irreducible k-points) on 4 vCPUs, summing to 28 s.", "Together these used 49 vCPU-minutes."]}}